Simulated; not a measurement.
{"formula": "KLiPa2Se5", "space_group": "I4/mcm", "property": "refractive index and optical absorption", "method": {"name": "r²SCAN+rVV10 by independent particles, moved to HSE06's gap, without excitons, local fields, phonons or spin–orbit coupling", "program": "dft", "known_error": "In our test on PbTe, whose gap spin–orbit coupling nearly closes, this method falsely made it a solar cell of 28% efficiency."}, "notes": ["Spin–orbit coupling, which is left out, splits a partly filled f shell, and may change the gap and this spectrum markedly.", "The onsets share the error of HSE06's gap. We have no test on such magnets, and in our tests on four magnetic dioxides of actinides HSE06 missed the measured gap by 0.3 eV on average.", "Coordinates of k are in the reciprocal axes of the conventional cell.", "The remaining notes are on the crystal's structure and ground state.", "Few compounds of Pa have been made, so a missing competing phase is likelier than usual.", "A partly filled 5f shell has several states in r²SCAN, and a calculation can end in one that is up to 0.1 eV per atom above the lowest, with another gap and another ranking of the magnetic orders.", "r²SCAN puts the filled 5f levels of protactinium too high and the empty ones too low, so the real gap may be much wider than r²SCAN's.", "r²SCAN+rVV10 can choose the wrong magnetic order, or give one to a crystal that really has none."], "caution": "Some of these results are doubtful; see the notes after them.", "values": {"refractive_index_at_long_wavelengths": 3.58, "electronic_permittivity": 12.8, "refractive_index_at_589_nm": 2.67, "birefringence_at_long_wavelengths": 1.447, "birefringence_at_589_nm": 0.004, "abbe_number": null, "onset_of_direct_absorption_at_1_per_μm_eV": 0.76, "onset_above_band_gap_eV": 0.0, "onset_of_direct_absorption_at_10_per_μm_eV": 0.81, "direct_absorption_at_589_nm_per_μm": 5.4, "efficiency_of_an_ideal_solar_cell_0.5_μm_thick_by_direct_absorption_percent": 24.8}, "structure": {"cell": {"a": 7.886, "c": 14.578}, "sites": [["K", "4a", 0, 0, 0.25], ["Li", "4b", 0, 0.5, 0.25], ["Pa", "8h", 0.1566, 0.6566, 0], ["Se", "4c", 0, 0, 0], ["Se", "16l", 0.149, 0.649, 0.3738]], "relaxed_in": "r²SCAN+rVV10", "starting_structure": "a calculated one from the Alexandria database"}, "ground_state": {"method": "r²SCAN+rVV10", "program": "dft", "energy_above_hull_meV_per_atom": 0, "magnetic_order": "ferromagnetic", "kind_of_order_is_decided_in_this_method": false}, "notes_on_the_results": {"notes": ["Spin–orbit coupling takes much of r²SCAN+rVV10's gap, so this spectrum, which lacks it, may be far from the real one.", "Every transition is moved up by 0.60 eV, which makes the least direct gap 0.76 eV, as in HSE06. That is also its band gap, to within 0.02 eV.", "The transition across r²SCAN+rVV10's least direct gap, at a point near k = (0.29, 0.29, 0), is weak: its Kane energy 2|p|²/m is 0.03 eV, as a mean over polarisations (0.04 across c and 0.00 along c). The first transition at that point whose mean Kane energy is 1 eV or more lies 2.92 eV higher. But absorption is strong just above that gap, so the transition across the least direct gap doesn't describe the edge.", "The polarisations' onsets lie close together: their spread, from where one reaches 1 per μm to where all do, is 0.08 eV.", "Up to 8 eV, the mean ε₂, smoothed by 0.1 eV, has peaks of 18 at 0.9 eV, 5.9 at 1.4 eV, 5.7 at 2.8 eV and 10 at 7.3 eV.", "Light of 589 nm lies above the direct gap, so the index there is the real part of a complex one, which we haven't tested and which can change fast with the wavelength. The mean index rises by 0.6036 from 656 to 486 nm, for an Abbe number of 2.8, which doesn't count, since the crystal absorbs at or near those wavelengths.", "Sunlight (AM1.5G) offers 57.4 mA/cm² above the band gap of 0.75 eV, of which a film 500 nm thick on a mirror, with no reflection at its front, absorbs 56.9. With only the radiative loss of a perfect absorber with that gap, a film's efficiency would be 24.8%. That is as uncertain as the absorption near the edge.", "The shift exceeds the gap that it corrects, so the strength of the absorption near the edge is uncertain. Where that absorption is strong, the index is uncertain too, even at long wavelengths. In a magnet one shift for all transitions is crude, and those within an ion's own shell, which colour many such crystals, are missing. With Pa, spin–orbit coupling could lower the edge by anything from almost nothing to about 1.2 eV, and no value from this spectrum is corrected for that. If p, d or f levels of Pa form a band edge, spin–orbit coupling mixes them, which can brighten a weak or forbidden transition, though not one that parity forbids. r²SCAN+rVV10 misplaces the f levels of Pa, so the transitions from or to them are unreliable.", "The remaining notes are on the crystal's structure and ground state.", "The ground state's moments on protactinium are the spins alone, without the orbital moments that spin–orbit coupling brings. The real moments on protactinium, and their order, may be quite different, or they may vanish.", "The magnetic order is undecided, since the lowest states are too close to rank with confidence."]}, "run_times": {"this_property": ["HSE06 single point with band energies, 3 runs (18 atoms, 16 k-points, spin-polarised): from 7.8 min (bands at 4 k-points) to 12 min (bands at 7 k-points) on 16 vCPUs (Intel Xeon), summing to 30 min.", "PBEsol+U single point, 2 runs (18 atoms, 9 k-points, spin-polarised): 29 to 34 s each on 4 vCPUs (Intel Xeon).", "PBEsol+U search for the lowest filling of the orbitals (18 atoms, 9 k-points, spin-polarised, light settings): 2.1 min on 4 vCPUs (Intel Xeon).", "r²SCAN+rVV10 single point with independent-particle optics, 2 runs (18 atoms, 256 k-points, spin-polarised): 2.6 min (1 k-point for the optics, 71 empty bands) and 26 min (131 empty bands, k·p interpolation between the k-points) on 16 vCPUs (Intel Xeon).", "Together these used 16 vCPU-hours."]}}